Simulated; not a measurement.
{"title": "Selective deposition: a molecule's loss from a full layer of CF₃COOH [trifluoroacetic acid] on methylated amorphous SiO₂ (a model of SiOCH), with 2.8 Si–CH₃ and 1.4 OH per nm², by H₂ [hydrogen]", "notation": "A star marks what is bound to the surface. Where an atom or a bond is called the face's, it may be the layer's.", "scope": "Only a few sorts of loss were searched, and “the by-product” is whatever leaves the layer. No other isomer of what leaves was searched.", "series": [{"series": "Selective deposition: a molecule's loss from a layer of CF₃COOH [trifluoroacetic acid] on each surface, by H₂ [hydrogen]", "what_changes": "the surface"}, {"series": "Selective deposition: a molecule's loss from a layer of each inhibitor on methylated amorphous SiO₂ (a model of SiOCH), with 2.8 Si–CH₃ and 1.4 OH per nm², by H₂ [hydrogen]", "what_changes": "the inhibitor"}, {"series": "Selective deposition: a molecule's loss from a layer of CF₃COOH [trifluoroacetic acid] on methylated amorphous SiO₂ (a model of SiOCH), with 2.8 Si–CH₃ and 1.4 OH per nm², by each co-reactant", "what_changes": "the co-reactant"}], "method": {"slab": "The slab was cut from a glass that the learned potential PET-MAD-S 1.6 quenched from the melt, and that r²SCAN+rVV10 relaxed to zero stress. Its lower part is held, and the cut bonds there are capped with H or OH. That potential chose which silanols to condense, and CH₃ then took the place of four of the six OH that were left. One OH lies in the open, and the other is sheltered, on a Si that also bears a CH₃. r²SCAN+rVV10 relaxed that, and found none of a learned potential's annealed forms lower. It carries a layer of C₂O₂F₃ from CF₃COOH, held by O–Si bonds, in place of some of the face's OH (CF₃COOH + OH* → C₂O₂F₃* + H₂O), with 1 in the cell, or 0.7 per nm². Learned potentials proposed that packing, and it's full by our own criterion. For each sort of loss up to three molecules were tried, from the half that the potential finds better held (or the nearest pairs, for a disulfide), and the easiest is given. A weaker one may go sooner, and the last ones later. For this record DFT relaxed all but the 34 held atoms of the slab's 114 (Si₂₉C₆H₁₉O₅₇F₃), in a periodic cell of 12.05 by 12.04 Å at 91° (1.45 nm²) that is 27.5 Å high.", "dft": "Plane-wave PAW DFT, with a cutoff of 570 eV (around which the plane waves fade out), the Γ point alone, Gaussian smearing of 0.01 eV and a dipole correction. Each gas is one molecule in a box, at the same cutoff. Structures were converged on r²SCAN+rVV10's own forces, to 0.03 eV/Å unless a doubt says otherwise, by our optimiser, in which a learned potential only chooses the next point. Each energy is then a single point with a search for lower electronic states, magnetic ones included. The values in HSE06-D3(BJ), optB88-vdW, rev-vdW-DF2 and ωB97M-V are such single points on r²SCAN+rVV10's structures, and not those methods' own minima or saddles.", "search_for_poses": "The bound state is the lowest unreacted one that the searches for reactions met, so only places near the reacting sites were tried.", "search_for_reactions": "The sorts of reaction were chosen by rule, from the molecule's groups and the face's sites. Each was searched with the potential PET-MAD (PET-MAD-S 1.6, learned from r²SCAN without spin), with D3(BJ) added, from many docked starts at a few sites of each kind, by climbing from half-made bonds and by driving them. DFT followed the likeliest paths of the likeliest sorts, going by their tops and by how firmly their products are held. A product is its own path's, and a lower one may lie at another site. A saddle has a negative curvature in DFT, and was followed down on both sides. No barrier was searched for between the gas, the bound state and a path's own start. A lower path, or another reaction altogether, may exist.", "warnings": "The optimiser's points go through the program's interface for dynamics, which can warn of a trajectory's energy whenever the search jumps to an unrelated structure. A real change of electronic state at a given structure shows against its single point, and is then listed as a doubt.", "states": "All of these are r²SCAN+rVV10's, unless a key names another method. An atom's number is its place in the cell, and a bonded neighbour is any atom within about 1.3 times the sum of the covalent radii, which at a saddle can be a mere contact. Energies count from the surface before the step, with any arriving gas far away. An imaginary wavenumber is from DFT's curvature along a direction that the optimiser's model gave, so its size is a lower limit. A slab's gap and edges are those of the whole thin slab at its k-points, surface states and underside included, so they aren't the material's own. Where a molecule has no bound empty level, its LUMO is a state of its box. The dipole is the whole cell's, and is positive where its positive end is on top. Lists of vibrations hold the other atoms still, and so can give a smaller imaginary one. Positions are those of the molecule and the atoms that hold it, with the vacuum along +z."}, "known_errors": ["This method's transition states missed our check against measurements: r²SCAN+rVV10 put 18 of 19, mostly of small molecules on silicon and metals, lower against the gas than experiments do, and was off by 0.38 eV on average (76% of their mean size, or 3.7 decades in a rate at 250 °C), and rev-vdW-DF2 by 0.30 eV (59%). A second check judged r²SCAN+rVV10's mean errors by pass marks that we fixed beforehand. Its measurements are mostly of small molecules, and its desorptions mostly of weakly bound ones, near 200 K. The 55 free-energy barriers to desorption from metals were 22% off, mostly too high, which passes, but is no better than guessing one value for all (rev-vdW-DF2 was 30% off, mostly too low, and misses). Without Au and Ag r²SCAN+rVV10's error is 32%, which would miss. The 31 on bare oxides and graphite were 18% off, which passes (rev-vdW-DF2 was 29% off, and misses). The 20 prefactors of desorption were 1.5 decades off, mostly too high, which only just passes, but is no better than guessing one value for all. The 16 free-energy barriers to a first reaction on metals were 26% off, mostly too low, which misses (rev-vdW-DF2 was 26% off, mostly too low, and misses). The 14 free-energy barriers to a layer's decomposition on metals were 51% off, mostly too high, which misses, and is no better than guessing one value for all (rev-vdW-DF2 was 50% off, and misses). The worst was four times too high, in a perfect layer that left its fragments no free site, and 3 more layers gave no value. The 10 chances that a precursor reacts at a collision were 4.2 decades off, too high in 8, which misses, and is no better than guessing one value for all (rev-vdW-DF2 was 4.0 decades off, too high in 8, and misses). About half of those references are our estimates from the dose that saturates a face, whereas the calculation is for its best site. The 12 chances that H₂ or CH₄ reacts at a collision with a metal were 1.6 decades off, too high in 12, which passes (rev-vdW-DF2 was 1.0 decades off, too high in 10, and passes). The 43 full layers' densities were 27% off, which misses. On metals the outcome was right for 42 of 43 molecules that react on heating, and 18 of 27 that leave whole, which misses. Another 5 of its slowest cases hadn't ended. No rate was checked for a precursor of Mo, Ru or Hf, on a native oxide, or for any precursor on a layer.", "Outside the rates, energies are electronic ones, extrapolated to no smearing, with no zero-point, thermal or entropy terms and no spin–orbit coupling. They hold for this slab and coverage, and the slab's size wasn't varied for this case.", "The layer is one small, perfect patch, and its neighbours' rearranging adds noise to every energy. A molecule beside a gap, a step or an earlier loss may go much sooner. One that has made further bonds to the face or to its neighbours, which this layer leaves out, may go much later.", "These are calculated steps on ideal slabs, and no forecast of whether or where a film grows, even where the methods agree. A rule that we built on such steps called 22 of 50 published cases of selective deposition rightly (44%), where always saying “no selectivity” gets 25.", "The SiOCH slab may not be in its lowest form. "], "doubts": ["This is one patch of 1.5 nm² of one glass, whose sites differ from each other and from other patches'. It has strained small rings, and hollows about 5 Å deep. Its methyls are all on top, where a real low-k film also has them inside, and often pores."], "binding": {"value": {"quantity": "adsorption energy, which is negative where it binds. With its sign turned it's the barrier to desorption, if none lies in the way of adsorption", "eV": {"r²SCAN+rVV10": -0.08, "HSE06-D3(BJ)": -0.11, "optB88-vdW": -0.14, "rev-vdW-DF2": -0.1, "ωB97M-V": -0.1}, "agreement": "The slab's 5 methods with dispersion agree on the sign, and span 0.06 eV, about a value near zero."}, "held_by": "no bond or hydrogen bond, going by distances", "shortest_distances_Å": {"its H to the face's O": 2.89}, "states": {"the surface alone": {"bonded_neighbours_Å": {"O53": "Si41 1.63, Si52 1.64", "O77": "Si69 1.61, Si74 1.61"}, "bader_charges_e": {"O53": -1.68, "O77": -1.68}, "gap_eV": {"r²SCAN+rVV10": 5.57, "HSE06-D3(BJ)": 6.92}, "band_edges_from_the_vacuum_eV": {"r²SCAN+rVV10": {"highest_filled": -7.91, "lowest_empty": -2.34}, "HSE06-D3(BJ)": {"highest_filled": -8.75, "lowest_empty": -1.83}}, "dipole_e_Å": -0.25}, "the free molecule": {"bonded_neighbours_Å": {"H115": "H116 0.74", "H116": "H115 0.74"}, "bader_charges_e": {"H115": 0.0, "H116": 0.0}, "homo_lumo_gap_eV": {"r²SCAN+rVV10": 10.91, "HSE06-D3(BJ)": 11.49}}, "the bound molecule": {"bonded_neighbours_Å": {"O53": "Si41 1.63, Si52 1.64", "O77": "Si69 1.61, Si74 1.62", "H115": "H116 0.74", "H116": "H115 0.74"}, "bader_charges_e": {"O53": -1.68, "O77": -1.68, "H115": -0.01, "H116": 0.01, "sum over the atoms from the gas": 0.0}, "gap_eV": {"r²SCAN+rVV10": 5.57, "HSE06-D3(BJ)": 6.92}, "dipole_e_Å": -0.25}}, "vibrations": {"method": "r²SCAN+rVV10, harmonic, with imaginary wavenumbers written as negative", "moving_atoms": "H2", "zero_point_energy_less_the_reactants_eV": 0.04, "wavenumbers_per_cm": [4385, 193, 180, 114, 98, 60]}, "positions_Å": "Si41 13.36 3.31 11.67; Si52 14.06 0.28 12.14; O53 14.01 1.92 12.22; Si69 18.18 -0.79 14.41; Si74 19.39 1.88 14.90; O77 18.25 0.73 14.92; H115 15.43 2.82 14.83; H116 15.77 2.22 15.11"}, "reactions": [{"sort": "the group's replacement by the co-reactant", "equation": "C₂F₃O₂* + H₂ → CF₃COOH + H*", "reacting_bonds": {"where_the_path's_search_began": "at a Si atom bonded to four O, for the first molecule that was tried", "bonds_to_form": ["H116–O108", "H115–Si71"], "bonds_to_break": ["H115–H116", "O110–Si71"]}, "outcome": "One saddle was found on the path.", "values": [{"quantity": "barrier, from the bound molecule to the highest saddle", "eV": {"r²SCAN+rVV10": 1.81, "HSE06-D3(BJ)": 1.85, "optB88-vdW": 1.88, "rev-vdW-DF2": 1.77, "ωB97M-V": 2.03}, "agreement": "The slab's 5 methods with dispersion span 0.26 eV, or 14% of r²SCAN+rVV10's value."}, {"quantity": "energy of the highest saddle, from the reactants apart", "eV": {"r²SCAN+rVV10": 1.73, "HSE06-D3(BJ)": 1.74, "optB88-vdW": 1.73, "rev-vdW-DF2": 1.67, "ωB97M-V": 1.93}, "agreement": "The slab's 5 methods with dispersion agree on the sign, and span 0.26 eV, or 15% of r²SCAN+rVV10's value."}, {"quantity": "reaction energy with all the products on the surface, from the reactants apart", "eV": {"r²SCAN+rVV10": 0.71, "HSE06-D3(BJ)": 0.62, "optB88-vdW": 0.66, "rev-vdW-DF2": 0.65, "ωB97M-V": 0.7}, "agreement": "The slab's 5 methods with dispersion agree on the sign, and span 0.09 eV, or 13% of r²SCAN+rVV10's value."}, {"quantity": "reaction energy with the by-product in the gas, from the reactants apart", "eV": {"r²SCAN+rVV10": 1.11, "HSE06-D3(BJ)": 0.96, "optB88-vdW": 1.11, "rev-vdW-DF2": 0.95, "ωB97M-V": 1.09}, "agreement": "The slab's 5 methods with dispersion agree on the sign, and span 0.16 eV, or 14% of r²SCAN+rVV10's value."}, {"quantity": "desorption energy of the by-product, which includes the surface's relaxation afterwards, with no barrier searched for", "eV": {"r²SCAN+rVV10": 0.4, "HSE06-D3(BJ)": 0.34, "optB88-vdW": 0.44, "rev-vdW-DF2": 0.3, "ωB97M-V": 0.39}, "agreement": "The slab's 5 methods with dispersion agree on the sign, and span 0.14 eV, or 35% of r²SCAN+rVV10's value."}], "states": [{"state": "the path's start", "is": "a minimum", "energy_eV": -0.08, "lengths_Å": {"H116–O108": 3.28, "H115–Si71": 5.61, "H115–H116": 0.74, "O110–Si71": 1.68}, "bonded_neighbours_Å": {"Si71": "O78 1.60, O65 1.61, O66 1.62, O110 1.68", "O108": "C109 1.20", "O110": "C109 1.33, Si71 1.68", "H115": "H116 0.74", "H116": "H115 0.74"}, "bader_charges_e": {"Si71": 3.35, "O108": -1.19, "O110": -1.4, "H115": -0.01, "H116": 0.01, "sum over the atoms from the gas": 0.0}, "gap_eV": {"r²SCAN+rVV10": 5.57, "HSE06-D3(BJ)": 6.92}, "dipole_e_Å": -0.25}, {"state": "the saddle", "is": "a saddle", "energy_eV": 1.73, "lengths_Å": {"H116–O108": 1.35, "H115–Si71": 1.7, "H115–H116": 0.91, "O110–Si71": 1.86}, "angles_deg": {"H115–H116–O108": 164, "H116–H115–Si71": 103, "O110–Si71–H115": 83}, "imaginary_wavenumber_per_cm": 695, "bonded_neighbours_Å": {"Si71": "O78 1.62, O66 1.64, O65 1.65, O110 1.86, H115 1.70", "O108": "C109 1.24", "O110": "C109 1.27, Si71 1.86", "H115": "H116 0.91, Si71 1.70", "H116": "H115 0.91"}, "bader_charges_e": {"Si71": 3.3, "O108": -1.15, "O110": -1.33, "H115": -0.47, "H116": 0.41}, "gap_eV": {"r²SCAN+rVV10": 5.13, "HSE06-D3(BJ)": 6.45}, "dipole_e_Å": -0.13}, {"state": "the path's end", "is": "a minimum", "energy_eV": 0.72, "lengths_Å": {"H116–O108": 0.97, "H115–Si71": 1.48, "H115–H116": 1.9, "O110–Si71": 3.46}, "bonded_neighbours_Å": {"Si71": "H115 1.48, O78 1.61, O65 1.62, O66 1.64", "O108": "H116 0.97, C109 1.33", "O110": "C109 1.20", "H115": "Si71 1.48", "H116": "O108 0.97"}, "bader_charges_e": {"Si71": 3.25, "O108": -1.15, "O110": -1.19, "H115": -0.71, "H116": 0.61}, "gap_eV": {"r²SCAN+rVV10": 5.76, "HSE06-D3(BJ)": 7.21}, "dipole_e_Å": -0.32}, {"state": "the surface after the step", "is": "a minimum", "lengths_Å": {"H115–Si71": 1.47}, "bonded_neighbours_Å": {"Si71": "H115 1.47, O78 1.62, O65 1.62, O66 1.65", "H115": "Si71 1.47"}, "bader_charges_e": {"Si71": 3.24, "H115": -0.7}, "gap_eV": {"r²SCAN+rVV10": 6.38, "HSE06-D3(BJ)": 7.42}, "band_edges_from_the_vacuum_eV": {"r²SCAN+rVV10": {"highest_filled": -7.72, "lowest_empty": -1.33}, "HSE06-D3(BJ)": {"highest_filled": -8.55, "lowest_empty": -1.13}}, "dipole_e_Å": -0.1}, {"state": "the leaving gas", "is": "a molecule of C₂HO₂F₃", "lengths_Å": {"H116–O108": 0.97}, "bonded_neighbours_Å": {"O108": "H116 0.97, C109 1.34", "O110": "C109 1.19", "H116": "O108 0.97"}, "bader_charges_e": {"O108": -1.14, "O110": -1.18, "H116": 0.61}, "homo_lumo_gap_eV": {"r²SCAN+rVV10": 5.75, "HSE06-D3(BJ)": 7.22}}], "vibrations_at_its_top": {"method": "r²SCAN+rVV10, harmonic, with imaginary wavenumbers written as negative", "moving_atoms": "C2H2F3O3Si", "zero_point_energy_less_the_reactants_eV": 0.15, "wavenumbers_per_cm": [2320, 1650, 1613, 1482, 1294, 1224, 1190, 1147, 1102, 1025, 876, 801, 748, 730, 692, 606, 597, 521, 497, 439, 413, 352, 346, 322, 272, 193, 171, 127, 78, 41, 30, 24, -699]}, "positions_Å": {"the saddle": "O65 10.71 1.70 13.44; O66 10.61 -0.86 13.84; Si71 10.27 0.57 14.57; O78 8.79 1.15 14.88; O108 12.33 -0.68 16.35; C109 11.16 -0.90 16.70; O110 10.13 -0.35 16.19; C111 10.87 -1.88 17.85; F112 10.02 -2.83 17.43; F113 11.98 -2.46 18.28; F114 10.30 -1.23 18.87; H115 11.70 1.17 15.26; H116 12.08 0.43 15.62", "the surface after the step": "O65 10.76 1.82 13.42; O66 10.59 -0.81 13.88; Si71 10.32 0.69 14.50; O78 8.77 1.01 14.85; H115 11.13 0.83 15.71"}}], "rates": {"about": "Rates are by transition-state theory, from each named method's energies on r²SCAN+rVV10's structures, with a value for each temperature. The spread is the range of the methods' logarithms. rev-vdW-DF2 and optB88-vdW are close kin, so their agreement shows little. Gases are ideal, with their translation, rigid rotation, symmetry number and spin. Calculated vibrations are r²SCAN+rVV10's harmonic ones, of the whole molecule and of the surface's light atoms that it engages. A small imaginary one counts as real, and any under 50 cm⁻¹ is raised to that. Every site is taken to cover 0.2 nm², to match the calculated one, to ignore its neighbours and to trap each molecule that strikes it while it's empty. Desorption follows from that by detailed balance. “At once” marks a constant over kT/h, about 10¹³ s⁻¹, where this theory fails and no spread is given. A reaction's rate is how fast an unreacted site is converted for good, if that were its only reaction. A layer's group that leaves as a molecule counts as lost only once it's in the gas. The rate includes the wait for a molecule, so it can't exceed the collisions, and methods that all reach that limit may still differ on the barrier. Tunnelling, other conformers and a weakly bound molecule's free gliding are left out, so the spread isn't the whole error. These are single steps on an ideal face, and not rates of growth.", "celsius": [150, 250, 350, 450], "gas_pressure_Pa": 10, "log10_collisions_with_a_site_per_second": [5.3, 5.2, 5.2, 5.1], "the_whole_molecule": {"vibrations": "calculated", "entropy_of_adsorption_J_per_mol_K_at_250_C_and_1_bar": -58, "desorption": {"log10_prefactor_per_second_at_250_C": 12.0, "arrhenius_activation_energy_eV_at_250_C": {"rev-vdW-DF2": 0.01, "optB88-vdW": 0.05, "HSE06-D3(BJ)": 0.02, "ωB97M-V": 0.01}, "log10_rate_constant_per_second": {"r²SCAN+rVV10": [12.1, 12.1, 12.1, 12.1], "rev-vdW-DF2": [11.9, 11.9, 11.9, 11.9], "optB88-vdW": [11.4, 11.5, 11.6, 11.6], "HSE06-D3(BJ)": [11.8, 11.9, 11.9, 11.9], "ωB97M-V": [11.9, 11.9, 12.0, 11.9], "spread": [0.7, 0.6, 0.5, 0.5]}}, "log10_share_of_sites_taken_if_it_did_not_react": {"r²SCAN+rVV10": [-6.9, -6.9, -6.9, -6.9], "rev-vdW-DF2": [-6.6, -6.7, -6.8, -6.8], "optB88-vdW": [-6.1, -6.3, -6.4, -6.5], "HSE06-D3(BJ)": [-6.5, -6.6, -6.7, -6.7], "ωB97M-V": [-6.7, -6.7, -6.8, -6.8], "spread": [0.8, 0.6, 0.5, 0.4]}}, "reactions": [{"equation": "C₂F₃O₂* + H₂ → CF₃COOH + H*", "vibrations": "calculated", "over_its_transition_state_from_the_bound_molecule": {"log10_prefactor_per_second_at_250_C": 9.1, "arrhenius_activation_energy_eV_at_250_C": {"r²SCAN+rVV10": 1.81, "rev-vdW-DF2": 1.77, "optB88-vdW": 1.87, "HSE06-D3(BJ)": 1.84, "ωB97M-V": 2.02}, "log10_rate_constant_per_second": {"r²SCAN+rVV10": [-12.5, -8.4, -5.6, -3.6], "rev-vdW-DF2": [-12.1, -8.0, -5.3, -3.3], "optB88-vdW": [-13.3, -9.0, -6.1, -4.0], "HSE06-D3(BJ)": [-12.9, -8.7, -5.9, -3.8], "ωB97M-V": [-15.1, -10.4, -7.3, -5.1], "spread": [3.0, 2.4, 2.0, 1.8]}}, "log10_reverse_rate_constant_per_second": {"r²SCAN+rVV10": [0.8, 2.8, 4.2, 5.2], "rev-vdW-DF2": [0.7, 2.8, 4.2, 5.2], "optB88-vdW": [0.2, 2.3, 3.8, 4.9], "HSE06-D3(BJ)": [-0.5, 1.8, 3.4, 4.5], "ωB97M-V": [-1.7, 0.8, 2.5, 3.8], "spread": [2.5, 2.0, 1.7, 1.4]}, "desorption_of_its_by_product": {"log10_rate_constant_per_second": {"r²SCAN+rVV10": ["at once", "at once", "at once", "at once"], "rev-vdW-DF2": ["at once", "at once", "at once", "at once"], "optB88-vdW": [12.5, "at once", "at once", "at once"], "HSE06-D3(BJ)": ["at once", "at once", "at once", "at once"], "ωB97M-V": ["at once", "at once", "at once", "at once"]}}, "log10_chance_that_a_colliding_molecule_reacts_before_it_leaves": {"r²SCAN+rVV10": [-24.6, -20.5, -17.7, -15.6], "rev-vdW-DF2": [-23.9, -19.9, -17.2, -15.2], "optB88-vdW": [-24.6, -20.5, -17.7, -15.6], "HSE06-D3(BJ)": [-24.7, -20.6, -17.7, -15.7], "ωB97M-V": [-27.0, -22.4, -19.3, -17.0], "spread": [3.1, 2.5, 2.1, 1.8]}, "log10_rate_per_site_per_second": {"r²SCAN+rVV10": [-19.4, -15.3, -12.5, -10.5], "rev-vdW-DF2": [-18.7, -14.7, -12.0, -10.1], "optB88-vdW": [-19.4, -15.3, -12.5, -10.5], "HSE06-D3(BJ)": [-19.4, -15.3, -12.6, -10.5], "ωB97M-V": [-21.7, -17.2, -14.1, -11.9], "spread": [3.0, 2.5, 2.1, 1.8]}}]}, "run_times": ["r²SCAN+rVV10 relaxation, with the learned potential PET-MAD choosing the steps, 5 runs (108 to 116 atoms): 45 to 467 s each on 16 vCPUs (AMD EPYC, Intel Xeon).", "r²SCAN+rVV10 single point, with a search for lower electronic states, 8 runs (108 to 116 atoms): 47 to 286 s each on 16 vCPUs (AMD EPYC, Intel Xeon).", "r²SCAN+rVV10 relaxation of a molecule in the DFT code, with the learned potential PET-MAD choosing the steps, 2 runs (2 to 8 atoms): 11 to 24 s each on 8 vCPUs (AMD EPYC).", "r²SCAN+rVV10 single point of a molecule in the DFT code, with a search for lower electronic states, 2 runs (2 to 8 atoms): 14 to 24 s each on 8 vCPUs (AMD EPYC).", "search for the step's paths with the learned potential PET-MAD and D3(BJ) (116 atoms): 2,843 s on 32 vCPUs (Intel Xeon).", "r²SCAN+rVV10 search for saddles and their ends in the DFT code, with the learned potential PET-MAD choosing the steps (116 atoms): 3,900 s on 16 vCPUs (Intel Xeon).", "anneals by molecular dynamics, and relaxations with a learned potential, and not DFT (108 atoms): 34 s on one shared H100.", "rev-vdW-DF2 single point of a molecule in the DFT code, with a search for lower electronic states, 2 runs (2 to 8 atoms): 11 to 27 s each on 8 vCPUs (AMD EPYC).", "optB88-vdW single point of a molecule in the DFT code, with a search for lower electronic states, 2 runs (2 to 8 atoms): 9 to 26 s each on 8 vCPUs (AMD EPYC).", "HSE06-D3(BJ) single point of a molecule in the DFT code, with a search for lower electronic states, 2 runs (2 to 8 atoms): 13 to 33 s each on 8 vCPUs (AMD EPYC).", "ωB97M-V single point of a molecule in the DFT code, with a search for lower electronic states, 2 runs (2 to 8 atoms): 33 to 70 s each on 8 vCPUs (AMD EPYC).", "rev-vdW-DF2 single point, with a search for lower electronic states (114 atoms): 35 s on 16 vCPUs (AMD EPYC).", "optB88-vdW single point, with a search for lower electronic states (114 atoms): 36 s on 16 vCPUs (AMD EPYC).", "HSE06-D3(BJ) single point, with a search for lower electronic states (114 atoms): 16 s on one H100.", "ωB97M-V single point, with a search for lower electronic states (114 atoms): 32 s on one H100.", "rev-vdW-DF2 single points on 4 structures in the DFT code, with a search for lower electronic states (116 atoms): 147 s on 16 vCPUs (AMD EPYC).", "optB88-vdW single points on 4 structures in the DFT code, with a search for lower electronic states (116 atoms): 198 s on 16 vCPUs (AMD EPYC).", "HSE06-D3(BJ) single points on 4 structures in the DFT code, with a search for lower electronic states (116 atoms): 56 s on one H100.", "ωB97M-V single points on 4 structures in the DFT code, with a search for lower electronic states (116 atoms): 119 s on one H100.", "r²SCAN+rVV10 force constants by finite differences in the DFT code, 6 runs (108 to 116 atoms): 202 to 1,546 s each on 16 vCPUs (AMD EPYC, Intel Xeon).", "r²SCAN+rVV10 force constants by finite differences in the DFT code, 2 runs (2 to 8 atoms): 23 to 308 s each on 8 vCPUs (AMD EPYC, Intel Xeon)."]}